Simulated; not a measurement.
{"formula": "Y2PtGa10", "space_group": "I4/mmm", "property": "electric field gradients and quadrupole couplings", "method": {"name": "r²SCAN", "program": "dft", "known_error": "These runs use's own PAW data, which differ from the ground state's."}, "notes": ["The gradients are for atoms at rest. Vzz is the tensor's principal value of largest size. A coupling is the size of eQVzz/h, for the isotope's tabulated quadrupole moment Q (Stone, IAEA, INDC(NDS)-0833, 2021). A site's number counts its element's sites in the structure's order.", "Spin–orbit coupling is left out, which can move the gradients at and beside Pt. In our tests it moved some heavy elements' by next to nothing, and Bi's in Bi₂Se₃ by over half.", "We haven't compared a gradient at Pt with measurement, so the known error doesn't cover it."], "caution": "Some of these results are doubtful; see the notes after them.", "structure": {"cell": {"a": 4.319, "c": 26.267}, "sites": [["Y", "4e", 0, 0, 0.1398], ["Pt", "2a", 0, 0, 0], ["Ga", "4d", 0, 0.5, 0.25], ["Ga", "4e", 0, 0, 0.3032], ["Ga", "4e", 0, 0, 0.3939], ["Ga", "8g", 0, 0.5, 0.0519]], "relaxed_in": "r²SCAN", "starting_structure": "a guess, made by putting other elements into a known structure and scaling its cell"}, "values": {"sites": {"Y": {"Vzz_1e21_V_per_m2": 2.84, "asymmetry": 0.0}, "Pt": {"Vzz_1e21_V_per_m2": 8.18, "asymmetry": 0.0, "Vzz_axis": "along c"}, "Ga1": {"Vzz_1e21_V_per_m2": -4.41, "asymmetry": 0.0, "isotope": "69Ga", "quadrupole_coupling_size_MHz": 18.2, "highest_NQR_line_MHz": 9.12}, "Ga2": {"Vzz_1e21_V_per_m2": -3.03, "asymmetry": 0.0, "isotope": "69Ga", "quadrupole_coupling_size_MHz": 12.5, "highest_NQR_line_MHz": 6.25}, "Ga3": {"Vzz_1e21_V_per_m2": -3.31, "asymmetry": 0.0, "isotope": "69Ga", "quadrupole_coupling_size_MHz": 13.7, "highest_NQR_line_MHz": 6.84}, "Ga4": {"Vzz_1e21_V_per_m2": 8.1, "asymmetry": 0.22, "isotope": "69Ga", "quadrupole_coupling_size_MHz": 33.5, "highest_NQR_line_MHz": 16.9}}}, "ground_state": {"method": "r²SCAN", "program": "dft", "energy_above_hull_meV_per_atom": 33, "magnetic_order": "none"}, "notes_on_the_results": {"notes": ["By Löwdin's projections in the DFT code, Pt's d orbitals hold 8.95 electrons, and dxy + dx²−y² − (dxz + dyz)/2 − dz² is −0.04, with z along the axis of Vzz. These counts move charge from anions to cations, so they compare only between sites with like neighbours, and to about 0.03 electron. A positive imbalance makes Vzz more positive, but uneven p orbitals, which aren't counted, often outweigh it.", "The gradient at Pt is what is left of large parts that cancel.", "At Y, Ga1, Ga2, Ga3 and Ga4, a coarser mesh of k-points may change the gradient by up to a quarter, or by 0.04 × 10²¹ V/m² where it is small."]}, "run_times": {"this_property": ["r²SCAN single point with electric field gradients (13 atoms, 1,125 k-points): 90 s on 4 vCPUs (Intel Xeon).", "r²SCAN single point with electric field gradients on a coarser k-mesh as a check (13 atoms, 400 k-points): 42 s on 4 vCPUs (Intel Xeon).", "r²SCAN single point (13 atoms, 400 k-points): 33 s on 4 vCPUs (Intel Xeon).", "Together these used 11 vCPU-minutes."]}}